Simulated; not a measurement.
{"formula": "BiScO4", "space_group": "Cmmm", "property": "point defect", "of": {"defect": "interstitial H"}, "method": {"name": "r²SCAN supercell at one k-point, searched from several starting structures in PBEsol, corrected for its size, and set against HSE06's band edges", "program": "VASP 6.6.1, with our DFT code for the band edges and the permittivity, and pydefect 0.10.1 for the correction", "known_error": "Hydrogen's levels were 0.07 eV from measured ones on average in eight semiconductors; formation energies were 0.5 eV off for Schottky and Frenkel pairs, nearly all in halides, and a like calculation of neutral oxygen vacancies was 0.8 eV off."}, "notes": ["Charges from +1 to −1 were calculated, in a supercell of 72 atoms whose images lie 9.7 Å apart. There, at one mean-value k-point, away from Γ, VASP relaxed eleven defect structures with PBEsol, and then, with r²SCAN, the best at each charge that the defect held. A relaxation stops, often at its first step in the second functional, once it is predicted to gain under 4 meV more in the first or 8 meV in the second, and that gain is counted. One that runs out of steps may have up to 50 meV left. The size correction (after Kumagai and Oba) uses a static permittivity of 16.5 to 17.6 by axis.", "Only its likeliest places were calculated, so a lower one may have been missed. Only the nearest neighbours are listed, so longer bonds may be left out."], "structure": {"cell": {"a": 6.735, "b": 6.992, "c": 3.282}, "sites": [["Bi", "2a", 0, 0, 0], ["Sc", "2c", 0.5, 0, 0.5], ["O", "4g", 0.3059, 0, 0], ["O", "4j", 0, 0.1952, 0.5]], "relaxed_in": "r²SCAN", "starting_structure": "a calculated one from the Alexandria database"}, "values": {"host_band_gap_eV": 1.75, "stable_charges": [1, 0], "transition_levels": [{"charges": "+1/0", "above_valence_band_eV": 1.74, "below_conduction_band_eV": 0.01, "kind": "shallow donor"}], "formation_energy_with_fermi_level_at_valence_band_top_eV": {"+1": -1.2, "0": 0.53}, "formation_energy_with_fermi_level_in_mid_gap_eV": -0.33, "growth_for_these_energies": {"chemical_potentials_from_elements_at_0_K_eV": {"H": -1.62}, "in_equilibrium_with": ["the phases into which the crystal would decompose, in its place", "solid Sc₂O₃ from the Materials Project", "solid ScO(OH) from the Materials Project"]}}, "ground_state": {"method": "r²SCAN", "program": "our DFT code", "energy_above_hull_meV_per_atom": 22, "magnetic_order": "none"}, "notes_on_the_results": {"notes": ["Aligned by the mean electrostatic potential, HSE06's valence-band top lies 0.81 eV below r²SCAN's, and its conduction-band bottom 0.26 eV above r²SCAN's, whose gap is 0.67 eV with the supercell's settings. These values leave out spin–orbit coupling, which widens the ground state's gap by 0.04 eV. Unless it is said below, a deep level stays put while those edges move, so its depth changes by that edge's shift.", "The level (+1/0) is shallow: no deeper state of its electron was found by a search that began in PBEsol, and a hydrogen-like model with a calculated band mass of 0.26 free-electron masses binds it by roughly 0.013 eV.", "At a charge of +1, it has 1 O at 0.99 Å.", "By these energies the crystal can't form from O₂ at 1000 K and 1 bar (−1.10 eV for O), so, of the growths that its competing phases allow, the one that needs the least of that gas is taken, whether or not it is the best. These energies put the crystal 20 meV per atom above its competing phases of other formulas, which is within the functional's error, so it is taken as level with them, which narrows the chemical potentials' range or fixes them. From H₂ gas at 1000 K and 1 bar, whatever else that would form, H⁺ costs −2.12 eV with the Fermi level at the valence-band top.", "Steam and hydrogen's other gaseous compounds are counted only as solids at 0 K, so in a crystal that hydrogen reduces easily the true formation energy is higher. With the Fermi level less than 1.20 eV above the valence-band top its energy is below zero, so it would form until it had pushed the Fermi level back.", "The remaining notes are on the crystal's structure and ground state.", "At its size, the gap in r²SCAN is typically 20 to 40% too narrow, by our tests, and can be under half the real one."]}, "run_times": {"this_property": ["Our DFT code, r²SCAN single point (6 atoms, 128 k-points): 5 s on 4 vCPUs (AMD EPYC).", "Our DFT code, HSE06 single point with band energies (6 atoms, 216 k-points, bands at 1 k-point): 31 s on 16 vCPUs (AMD EPYC).", "Our DFT code, r²SCAN single point with band energies (6 atoms, 216 k-points, bands at 4 k-points): 6 s on 4 vCPUs (AMD EPYC).", "Our DFT code, r²SCAN DFPT Γ-point phonons, permittivity and Born charges with their ground state (6 atoms, 512 k-points, further k-points of its own for the field's response): 42 s on 16 vCPUs (AMD EPYC).", "pydefect, finite-size charge corrections, 17 runs: 2 to 4 s each on 4 vCPUs (AMD EPYC), summing to 38 s.", "Its runs, timed or not, include those on the perfect crystal, and any on an element, but not those behind its hull of competing phases."]}}